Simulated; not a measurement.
{"film": "amorphous Ga–Zn oxide (Ga:Zn = 2:1)", "defect": "one added H", "method": "Plane-wave PAW DFT in VASP 6.6.1, with the potentials In_d, Ga_d_GW, Zn, O and H, at 450 eV, in a periodic amorphous cell of about 72 metal atoms, made self-consistent at the one k-point (¼, ¼, ¼). Each run begins with a rough one in PBEsol, which in a charged cell gives a BRMIX warning, as it starts from neutral atoms. Every run is a single point at a structure that r²SCAN relaxed in our DFT code, in a cell that a learned potential had quenched. A defect's structure is a minimum from a search about one site. It needn't be the lowest there, nor its charge the stable one. The cell has one defect for about 100 O, and a uniform background cancels any charge. Its O are matched to the perfect film's by the least movement, which also names any vacant site, and a distance from the defect is from the nearest of that site and its H. r²SCAN and LAK are meta-GGAs, and HSE06 is a screened hybrid. A quadrupole coupling, as NMR sees it, is C_Q = eQV_zz/h, where V_zz is the largest principal value in size of the electric field gradient at the nucleus, with the atoms at rest and no spin. η is that tensor's asymmetry, from 0 to 1, and near 1 the sign of C_Q means little. Q is 2.85783 for ²H, −25.58 for ¹⁷O, 772 for ¹¹⁵In, 107 for ⁷¹Ga and 122 for ⁶⁷Zn, in mb (Pyykkö, Mol. Phys. 116, 1328, 2018), the last good to 8%. The cores are frozen, so their polarisation is left out. The atoms described are any H, any hydroxyl's O, the nearest metal to any H on metal and, where electrons are trapped, the nearby metal or pair of metals whose spheres gain most s electrons in r²SCAN. Beside an H, those must also match the metals that hold the electrons in our DFT code. If that leaves no O or no metal, the most changed one is added, which is that within 4 Å whose 1s level the defect moves most, up or down. In, Ga and Zn count as bonded to O within 2.65, 2.35 and 2.5 Å, and to H within 2.45, 2.2 and 2.25, and H to O within 1.3.", "film's_making": "The film is modelled by 8 cubic, periodic and stoichiometric cells of 168 atoms, with no surface and no hydrogen of their own. A learned potential cooled each from a melt, at 10 K/ps from 1,900 to 700 K, at no pressure. r²SCAN relaxed the cells to zero pressure, though a cube keeps a shear stress of about 1 GPa, and aged them: it put a vacancy (neutral, and +2) or a proton at each O, or a hydride beside each metal atom, relaxed, undid that and relaxed again, and kept any form that was over 0.04 eV lower with no O–O or metal–metal bond. A wider search can still find lower ones. A sputtered or ALD film isn't made so, and its structure may differ.", "known_errors": "Against PySCF's r²SCAN with all electrons in 11 small molecules, the gradients at In, Ga and Zn were on average 10 to 12% too small with the usual potentials, and 2 to 4% with semicore ones, which free the next s and p shells. With either they were about 4% too small at O, and 3% too large at H. In four cells of amorphous InGaZnO₄, semicore potentials raised In's by 10%, Ga's by 9% and Zn's by 4%. No value here is corrected for that. In five defects' cells with the usual potentials, a cutoff of 600 eV or four k-points moved an element's in r²SCAN by under 1% on average. No larger cell was tried, and no second code has repeated a film.", "lab_check": "Against seven measured couplings of Zn, Ga and O in crystalline oxides and hydroxides, r²SCAN's median miss was 20%, which misses our bar of 15%, LAK's 20% and HSE06's 18%. r²SCAN's were 20 to 26% too small at three Ga, 43% at the one Zn, and up to 17% too large at three O. With semicore potentials, which we tried afterwards, its median miss was 18%. We found none at In or H, or in a film.", "series": "Quadrupole couplings: added H atoms in amorphous Ga–Zn oxide (Ga:Zn = 2:1)", "cell": {"name": "cell 8, site 138", "atoms_with_no_defect": "Ga48 Zn24 O96", "side_Å": 12.94, "film's_density_g/cm³": 5.08}, "charge": "−1", "hydrogen_is": "a hydroxyl", "atoms_within_4_Å_of_the_defect_or_described_below,_by_their_numbers_in_this_cell,_xyz_in_Å": "H 168: 0.00 0.00 0.00; O 149: -0.43 -0.86 -0.13; O 73: 0.29 1.95 0.15; Zn 56: -1.66 -0.44 -1.54; Ga 2: 1.04 -2.13 -0.03; O 85: 2.40 -0.66 -0.16; O 128: -2.00 1.45 -1.26; O 138: 1.15 -1.63 1.97; Zn 48: -0.12 -0.43 2.84; Ga 10: -0.49 2.53 -1.42; Ga 9: -1.04 2.49 1.43; O 122: -1.21 1.10 2.61; Ga 39: 2.11 2.31 0.47; Zn 68: 2.71 -0.43 1.79; O 147: 1.29 -2.49 -1.89; O 144: 2.37 1.52 2.14; O 155: -1.06 -0.41 -3.37; O 76: 0.49 2.17 -2.88; O 161: -0.15 -3.74 0.05; O 110: 3.19 1.82 -0.99; Ga 30: 3.65 0.03 -1.26; Zn 50: 0.12 -1.97 -3.36; O 132: -3.34 -1.42 -1.57; Ga 42: 1.34 -2.18 -5.34", "about_this_form": ["The perfect film here is a lower form of the cell, to which the search for this defect led.", "Its H is bonded as at charge +1, and metals nearby trap the two further electrons. Except in Ga-rich films with no In, such forms nearly always lie over their site's form at +1 in HSE06, even with the Fermi level at the conduction edge.", "The film doesn't go back once this defect is undone, so its changes include a lasting rearrangement."], "nuclei": [{"nucleus": "²H of atom 168", "is": "a hydroxyl's H", "neighbours_(and_how_many_O_each_metal_has)": "nearest O at 0.973 and 1.98 Å; its O has Zn at 1.93 Å (4 O), Ga at 1.94 Å (6 O)", "C_Q_MHz": {"r²SCAN": 0.27, "LAK": 0.269, "HSE06": 0.272}, "η": {"r²SCAN": 0.08, "LAK": 0.09, "HSE06": 0.08}}, {"nucleus": "¹⁷O of atom 149", "is": "a hydroxyl's O", "neighbours_(and_how_many_O_each_metal_has)": "Zn at 1.93 Å (4 O), Ga at 1.94 Å (6 O); H at 0.973 Å", "from_the_defect_Å": 0.97, "in_the_perfect_film": "Ga at 1.83 Å (5 O), Zn at 1.84 Å (4 O), Zn at 1.97 Å (4 O)", "moved_from_there_Å": 1.0, "in_the_perfect_film_in_r²SCAN": {"C_Q_MHz": 5.27, "η": 0.72}, "C_Q_MHz": {"r²SCAN": 6.11, "LAK": -6.25, "HSE06": 6.25}, "η": {"r²SCAN": 0.97, "LAK": 0.9, "HSE06": 0.94}}, {"nucleus": "⁷¹Ga of atom 42", "is": "a metal with a share of the trapped electrons", "neighbours": "O at 1.87, 1.94 and 1.95 Å; nearest metal Zn at 2.33 Å", "from_the_defect_Å": 5.92, "in_the_perfect_film": "O at 1.82, 1.83, 1.85 and 1.89 Å; nearest metal Zn at 3.11 Å", "moved_from_there_Å": 0.2, "s_electrons_gained_in_r²SCAN": 0.17, "in_the_perfect_film_in_r²SCAN": {"C_Q_MHz": 12.6, "η": 0.81}, "C_Q_MHz": {"r²SCAN": -25.1, "LAK": -26.3, "HSE06": -26.9}, "η": {"r²SCAN": 0.17, "LAK": 0.17, "HSE06": 0.16}}, {"nucleus": "⁶⁷Zn of atom 50", "is": "a metal with a share of the trapped electrons", "neighbours": "O at 1.95, 1.96 and 2.04 Å; nearest metal Ga at 2.33 Å", "from_the_defect_Å": 3.9, "in_the_perfect_film": "O at 1.89, 1.97, 1.97 and 1.98 Å; nearest metal Zn at 2.69 Å", "moved_from_there_Å": 0.61, "s_electrons_gained_in_r²SCAN": 0.08, "in_the_perfect_film_in_r²SCAN": {"C_Q_MHz": -12.8, "η": 0.55}, "C_Q_MHz": {"r²SCAN": 20.5, "LAK": 21.1, "HSE06": 21.7}, "η": {"r²SCAN": 0.21, "LAK": 0.19, "HSE06": 0.19}}], "other_atoms_within_4_Å": {"columns": "the atom (and its neighbours), its distance from the defect in Å, C_Q in MHz in the perfect film in r²SCAN, the same here in r²SCAN, LAK and HSE06, and η here in r²SCAN", "rows": ["O 73 (Ga3) 1.98 5.22 4.54 4.31 4.66 0.48", "Zn 56 (4 O) 2.31 43.6 -8.6 -8.6 -8.9 0.79", "Ga 2 (6 O, was 5 O) 2.37 -23.8 -6.1 -6.0 -6.2 0.89", "O 85 (Ga2Zn, was Ga3) 2.49 5.26 -4.27 -4.04 -4.44 0.95", "O 128 (Ga2Zn) 2.77 5.01 5.06 4.74 5.23 0.77", "O 138 (Ga2Zn2) 2.81 2.08 2.27 2.13 2.35 0.47", "Zn 48 (4 O) 2.88 -25.6 -25.9 -26.1 -27.1 0.62", "Ga 10 (4 O) 2.94 16.7 13.8 13.7 14.2 0.75", "Ga 9 (4 O) 3.06 18.8 19.7 19.8 20.2 0.47", "O 122 (Ga2Zn) 3.08 5.18 5.39 5.01 5.58 0.27", "Ga 39 (4 O) 3.16 -10.9 -11.2 -11.1 -11.7 0.26", "Zn 68 (4 O) 3.27 39.5 -11.3 -11.4 -11.5 0.87", "O 147 (Ga2Zn) 3.38 5.41 5.29 4.83 5.45 0.80", "O 144 (Ga2Zn) 3.53 5.84 5.70 5.36 5.86 0.71", "O 155 (GaZn2, was Ga2Zn2) 3.55 4.22 -4.14 -3.91 -4.33 0.70", "O 76 (Ga2Zn) 3.64 5.47 5.44 5.03 5.65 0.39", "O 161 (Ga3) 3.74 4.51 5.33 4.99 5.49 0.56", "O 110 (Ga3) 3.80 6.80 5.94 5.60 6.12 0.36", "Ga 30 (4 O) 3.86 19.8 15.0 14.9 15.6 0.94", "O 132 (Ga2Zn) 3.95 5.50 5.81 5.42 5.98 0.83"]}, "run_times": ["r²SCAN ground state, with core levels and field gradients, in VASP, 2 runs (168 to 169 atoms): 554 to 615 s each on 16 vCPUs (AMD EPYC).", "LAK ground state, with core levels and field gradients, in VASP (169 atoms): 581 s on 16 vCPUs (Intel Xeon).", "HSE06 ground state, with core levels and field gradients, in VASP (169 atoms): 2,712 s on 16 vCPUs (Intel Xeon)."]}